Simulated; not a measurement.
{"formula": "C5H5BrCuN3O2", "space_group": "P2_1/c", "property": "electric field gradients and quadrupole couplings", "method": {"name": "r²SCAN+rVV10", "program": "dft", "known_error": "In our tests on 74 crystals, 83 quadrupole couplings of various elements lay typically 10% from the measured ones, and within 25% four times in five, though small ones can be far off."}, "notes": ["The gradients are for atoms at rest. Vzz is the tensor's principal value of largest size. A coupling is the size of eQVzz/h, for the isotope's tabulated quadrupole moment Q (Stone, IAEA, INDC(NDS)-0833, 2021). A site's number counts its element's sites in the structure's order.", "Our tests had no ²H, and no ¹⁴N in a molecule. Where water or a CH₃, NH₃ or NH₄ group turns, a measured coupling is an average, and can be far smaller.", "The remaining notes are on the crystal's structure and ground state.", "r²SCAN+rVV10 puts Cu's and Ag's filled d levels too high, so such a compound's gap is typically 0.6 to 1.1 eV too narrow, and can close."], "caution": "Some of these results are doubtful; see the notes after them.", "structure": {"cell": {"a": 3.675, "b": 7.233, "c": 28.167, "beta": 90.68}, "sites": [["Cu", "4e", 0.2486, 0.0785, 0.474], ["C", "4e", 0.0326, 0.0366, 0.6176], ["C", "4e", 0.0659, 0.6328, 0.1916], ["C", "4e", 0.1033, 0.2232, 0.8307], ["C", "4e", 0.1352, 0.0274, 0.6651], ["C", "4e", 0.1986, 0.2391, 0.8795], ["O", "4e", 0.3585, 0.1761, 0.1628], ["O", "4e", 0.4305, 0.1651, 0.7276], ["N", "4e", 0.1315, 0.1033, 0.4047], ["N", "4e", 0.3179, 0.1805, 0.6864], ["N", "4e", 0.3585, 0.1002, 0.9025], ["H", "4e", 0.0848, 0.1595, 0.5967], ["H", "4e", 0.1482, 0.6408, 0.2286], ["H", "4e", 0.1679, 0.0968, 0.8121], ["H", "4e", 0.4206, 0.5178, 0.3852], ["H", "4e", 0.4267, 0.113, 0.9373], ["Br", "4e", 0.2674, 0.7401, 0.4875]], "relaxed_in": "r²SCAN+rVV10", "starting_structure": "a measured one from the Crystallography Open Database"}, "values": {"sites": {"Cu": {"Vzz_1e21_V_per_m2": -5.68, "asymmetry": 0.47, "Vzz_axis": "towards a neighbouring N", "isotope": "63Cu", "quadrupole_coupling_size_MHz": 30.2, "highest_NQR_line_MHz": 15.7}, "C1": {"Vzz_1e21_V_per_m2": 3.49, "asymmetry": 0.7}, "C2": {"Vzz_1e21_V_per_m2": 4.0, "asymmetry": 0.31}, "C3": {"Vzz_1e21_V_per_m2": 2.02, "asymmetry": 0.63}, "C4": {"Vzz_1e21_V_per_m2": 2.73, "asymmetry": 0.64}, "C5": {"Vzz_1e21_V_per_m2": 2.84, "asymmetry": 0.75}, "O1": {"Vzz_1e21_V_per_m2": -21.1, "asymmetry": 0.89, "isotope": "17O", "quadrupole_coupling_size_MHz": 13.1, "highest_NQR_line_MHz": 3.51}, "O2": {"Vzz_1e21_V_per_m2": -21.9, "asymmetry": 0.73, "isotope": "17O", "quadrupole_coupling_size_MHz": 13.5, "highest_NQR_line_MHz": 3.75}, "N1": {"Vzz_1e21_V_per_m2": -5.51, "asymmetry": 0.47, "isotope": "14N", "quadrupole_coupling_size_MHz": 2.72, "highest_NQR_line_MHz": 2.36}, "N2": {"Vzz_1e21_V_per_m2": -2.21, "asymmetry": 0.44, "isotope": "14N", "quadrupole_coupling_size_MHz": 1.09, "highest_NQR_line_MHz": 0.939}, "N3": {"Vzz_1e21_V_per_m2": -6.77, "asymmetry": 0.29, "isotope": "14N", "quadrupole_coupling_size_MHz": 3.35, "highest_NQR_line_MHz": 2.75}, "H1": {"Vzz_1e21_V_per_m2": 2.74, "asymmetry": 0.05, "isotope": "2H", "quadrupole_coupling_size_MHz": 0.189, "highest_NQR_line_MHz": 0.144}, "H2": {"Vzz_1e21_V_per_m2": 2.82, "asymmetry": 0.03, "isotope": "2H", "quadrupole_coupling_size_MHz": 0.195, "highest_NQR_line_MHz": 0.148}, "H3": {"Vzz_1e21_V_per_m2": 2.84, "asymmetry": 0.08, "isotope": "2H", "quadrupole_coupling_size_MHz": 0.196, "highest_NQR_line_MHz": 0.151}, "H4": {"Vzz_1e21_V_per_m2": 3.52, "asymmetry": 0.17, "isotope": "2H", "quadrupole_coupling_size_MHz": 0.244, "highest_NQR_line_MHz": 0.193}, "H5": {"Vzz_1e21_V_per_m2": 3.44, "asymmetry": 0.17, "isotope": "2H", "quadrupole_coupling_size_MHz": 0.237, "highest_NQR_line_MHz": 0.188}, "Br": {"Vzz_1e21_V_per_m2": 16.8, "asymmetry": 0.73, "isotope": "79Br", "quadrupole_coupling_size_MHz": 125, "highest_NQR_line_MHz": 68.1}}}, "ground_state": {"method": "r²SCAN+rVV10", "program": "dft", "energy_above_hull_meV_per_atom": 346, "magnetic_order": "none"}, "notes_on_the_results": {"notes": ["By Löwdin's projections, Cu's d orbitals hold 9.85 electrons, and dxy + dx²−y² − (dxz + dyz)/2 − dz² is +0.02, with z along the axis of Vzz. These counts move charge from anions to cations, so they compare only between sites with like neighbours, and to about 0.03 electron. A positive imbalance makes Vzz more positive, but uneven p orbitals, which aren't counted, often outweigh it.", "Where the asymmetry is near 1, Vzz's sign and axis say little."]}, "run_times": {"this_property": ["r²SCAN+rVV10 single point with electric field gradients (68 atoms, 56 k-points): 35 s on 16 vCPUs (AMD EPYC).", "r²SCAN+rVV10 single point (68 atoms, 56 k-points): 47 s on 16 vCPUs (AMD EPYC).", "Together these used 22 vCPU-minutes."]}}